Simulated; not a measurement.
{"series": "Selective deposition: a molecule's loss from a layer of each inhibitor on hydroxylated monoclinic ZrO₂(-111), with 4.5 bridging OH per nm², by heat", "what_changes": "the inhibitor", "about": "These values are gathered from the members' own records, and the series may have further members that aren't given here. A pair of members is compared in the methods that have both. The methods disagree on it if two put it in opposite orders, each by more than any stated margin, and it's otherwise too close to tell if one is within that margin. Signs are counted likewise. A percentage is null where the mean size is within the margin. Agreement between methods doesn't show that they're right.", "quantities": [{"quantity": "the energy of the fastest reaction's top, from the reactants, in eV", "methods_and_checks": ["Each member is the first loss from one small, full layer, of a molecule from its better-held half (or of the nearest pairs, for a disulfide). A molecule's going back as it came is left out of the losses by heat. Which sorts were searched depends on what lies near those molecules, such as a proton of the face's, so a difference between members may be their packings' doing. A lower path, or another reaction altogether, may exist. Plane-wave PAW DFT on slabs in the DFT code. Learned potentials proposed the structures, r²SCAN+rVV10 converged them, and any other method is a single point on those. Energies have no zero-point terms. The fastest of the searched reactions is taken for each member, by transition-state theory at 250 °C and 10 Pa, so its sort can change along the series. No rate can exceed the gas's collisions with a site. A star marks what is bound to the surface, and an amorphous face is one small patch, whose sites may not be typical. A product can fall back until its by-product leaves, or until a further step uses it up, which is assumed to take a second. An H atom that splits off an arriving molecule on a metal is assumed not to return. This method's transition states missed our check against measurements: r²SCAN+rVV10 put 18 of 19, mostly of small molecules on silicon and metals, lower against the gas than experiments do, and was off by 0.38 eV on average (76% of their mean size, or 3.7 decades in a rate at 250 °C), and rev-vdW-DF2 by 0.30 eV (59%). A second check judged r²SCAN+rVV10's mean errors by pass marks that we fixed beforehand. Its measurements are mostly of small molecules, and its desorptions mostly of weakly bound ones, near 200 K. The 55 free-energy barriers to desorption from metals were 22% off, mostly too high, which passes, but is no better than guessing one value for all (rev-vdW-DF2 was 30% off, mostly too low, and misses). Without Au and Ag r²SCAN+rVV10's error is 32%, which would miss. The 31 on bare oxides and graphite were 18% off, which passes (rev-vdW-DF2 was 29% off, and misses). The 20 prefactors of desorption were 1.5 decades off, mostly too high, which only just passes, but is no better than guessing one value for all. The 16 free-energy barriers to a first reaction on metals were 26% off, mostly too low, which misses (rev-vdW-DF2 was 26% off, mostly too low, and misses). The 14 free-energy barriers to a layer's decomposition on metals were 51% off, mostly too high, which misses, and is no better than guessing one value for all (rev-vdW-DF2 was 50% off, and misses). The worst was four times too high, in a perfect layer that left its fragments no free site, and 3 more layers gave no value. The 10 chances that a precursor reacts at a collision were 4.2 decades off, too high in 8, which misses, and is no better than guessing one value for all (rev-vdW-DF2 was 4.0 decades off, too high in 8, and misses). About half of those references are our estimates from the dose that saturates a face, whereas the calculation is for its best site. The 12 chances that H₂ or CH₄ reacts at a collision with a metal were 1.6 decades off, too high in 12, which passes (rev-vdW-DF2 was 1.0 decades off, too high in 10, and passes). The 43 full layers' densities were 27% off, which misses. On metals the outcome was right for 42 of 43 molecules that react on heating, and 18 of 27 that leave whole, which misses. Another 5 of its slowest cases hadn't ended. No rate was checked for a precursor of Mo, Ru or Hf, on a native oxide, or for any precursor on a layer. These are calculated steps on ideal slabs, and no forecast of whether or where a film grows, even where the methods agree. A rule that we built on such steps called 22 of 50 published cases of selective deposition rightly (44%), where always saying “no selectivity” gets 25."], "members": [{"member": "BuSH [butanethiol]", "note": "C₄H₉S* + H* → BuSH. In r²SCAN+rVV10 its products lie 1.06 eV above that top, which can matter more to its rate. The step C₄H₉S* + H* → BuSH uses up a cell's 2 remaining acidic H, so by itself it can take at most 2 of its 4 molecules, and only thins the layer. The layer is crowded, in that its weakest molecule gains 0.4 eV less than a lone one in r²SCAN+rVV10. Any one molecule's loss can relieve that, so a fast loss may only thin the layer.", "r²SCAN+rVV10": 0.94, "rev-vdW-DF2": 0.87, "optB88-vdW": 0.86, "HSE06-D3(BJ)": 1.08, "ωB97M-V": 1.1}, {"member": "EtOH [ethanol]", "note": "C₂H₅O* → C₂H₄ + O* + H*.", "r²SCAN+rVV10": 1.68, "rev-vdW-DF2": 1.68, "optB88-vdW": 1.7, "HSE06-D3(BJ)": 1.68, "ωB97M-V": 1.76}, {"member": "Hacac [acetylacetone (enol)]", "note": "C₅H₇O₂* + H* → Hacac. Its top is no saddle, but a structure on the way that stands in for one, so it's rough. The step C₅H₇O₂* + H* → Hacac uses up a cell's 2 remaining acidic H, so by itself it can take at most 2 of its 4 molecules, and only thins the layer. The layer is crowded, in that its weakest molecule gains 0.6 eV less than a lone one in r²SCAN+rVV10. Any one molecule's loss can relieve that, so a fast loss may only thin the layer.", "rev-vdW-DF2": 2.48, "optB88-vdW": 2.65, "HSE06-D3(BJ)": 2.74, "ωB97M-V": 3.04}, {"member": "SiMe₂(NMe₂)₂ [bis(dimethylamino)dimethylsilane]", "note": "C₄H₁₂NOSi* + H* → C₄H₁₃NOSi. Its saddle is very loose, or another motion's. In r²SCAN+rVV10 its products lie 1.97 eV above that top, which can matter more to its rate.", "r²SCAN+rVV10": 0.83, "rev-vdW-DF2": 0.75, "optB88-vdW": 0.79, "HSE06-D3(BJ)": 0.82, "ωB97M-V": 0.88}, {"member": "SiMe₃(NMe₂) [(dimethylamino)trimethylsilane]", "note": "C₃H₉OSi* + H* → C₃H₁₀OSi. In r²SCAN+rVV10 its products lie 1.40 eV above that top, which can matter more to its rate. The step C₃H₉OSi* + H* → C₃H₁₀OSi uses up a cell's 2 remaining acidic H, so by itself it can take at most 2 of its 4 molecules, and only thins the layer.", "r²SCAN+rVV10": 0.6, "rev-vdW-DF2": 0.47, "optB88-vdW": 0.49, "HSE06-D3(BJ)": 0.59, "ωB97M-V": 0.71}, {"member": "aniline", "note": "C₆H₆N* + H* → aniline. In r²SCAN+rVV10 its products lie 1.29 eV above that top, which can matter more to its rate.", "r²SCAN+rVV10": 0.33, "rev-vdW-DF2": 0.27, "optB88-vdW": 0.29, "HSE06-D3(BJ)": 0.33, "ωB97M-V": 0.44}, {"member": "butanal", "note": "C₄H₉O₂* + H* → C₄H₁₀O₂. In r²SCAN+rVV10 its products lie 1.61 eV above that top, which can matter more to its rate.", "r²SCAN+rVV10": 0.99, "rev-vdW-DF2": 0.85, "optB88-vdW": 0.89, "HSE06-D3(BJ)": 1.06, "ωB97M-V": 1.14}, {"member": "hexyne [3-hexyne]", "note": "C₆H₁₁O* + H* → C₆H₁₂O. In r²SCAN+rVV10 its products lie 1.07 eV above that top, which can matter more to its rate. The step C₆H₁₁O* + H* → C₆H₁₂O uses up a cell's 2 remaining acidic H, so by itself it can take at most 2 of its 4 molecules, and only thins the layer. The C₆H₁₂O that leaves is the enol. The ketone wasn't searched, and may leave sooner.", "r²SCAN+rVV10": 1.27, "rev-vdW-DF2": 1.11, "optB88-vdW": 1.13, "HSE06-D3(BJ)": 1.29, "ωB97M-V": 1.37}]}, {"quantity": "the fastest reaction's effective free-energy barrier G at 250 °C, in eV, such that its rate for a site is (kT/h) exp(−G/kT)", "methods_and_checks": ["Each member is the first loss from one small, full layer, of a molecule from its better-held half (or of the nearest pairs, for a disulfide). A molecule's going back as it came is left out of the losses by heat. Which sorts were searched depends on what lies near those molecules, such as a proton of the face's, so a difference between members may be their packings' doing. A lower path, or another reaction altogether, may exist. Plane-wave PAW DFT on slabs in the DFT code. Learned potentials proposed the structures, r²SCAN+rVV10 converged them, and any other method is a single point on those. Energies have no zero-point terms. The fastest of the searched reactions is taken for each member, by transition-state theory at 250 °C and 10 Pa, so its sort can change along the series. No rate can exceed the gas's collisions with a site. A star marks what is bound to the surface, and an amorphous face is one small patch, whose sites may not be typical. A product can fall back until its by-product leaves, or until a further step uses it up, which is assumed to take a second. An H atom that splits off an arriving molecule on a metal is assumed not to return. This method's transition states missed our check against measurements: r²SCAN+rVV10 put 18 of 19, mostly of small molecules on silicon and metals, lower against the gas than experiments do, and was off by 0.38 eV on average (76% of their mean size, or 3.7 decades in a rate at 250 °C), and rev-vdW-DF2 by 0.30 eV (59%). A second check judged r²SCAN+rVV10's mean errors by pass marks that we fixed beforehand. Its measurements are mostly of small molecules, and its desorptions mostly of weakly bound ones, near 200 K. The 55 free-energy barriers to desorption from metals were 22% off, mostly too high, which passes, but is no better than guessing one value for all (rev-vdW-DF2 was 30% off, mostly too low, and misses). Without Au and Ag r²SCAN+rVV10's error is 32%, which would miss. The 31 on bare oxides and graphite were 18% off, which passes (rev-vdW-DF2 was 29% off, and misses). The 20 prefactors of desorption were 1.5 decades off, mostly too high, which only just passes, but is no better than guessing one value for all. The 16 free-energy barriers to a first reaction on metals were 26% off, mostly too low, which misses (rev-vdW-DF2 was 26% off, mostly too low, and misses). The 14 free-energy barriers to a layer's decomposition on metals were 51% off, mostly too high, which misses, and is no better than guessing one value for all (rev-vdW-DF2 was 50% off, and misses). The worst was four times too high, in a perfect layer that left its fragments no free site, and 3 more layers gave no value. The 10 chances that a precursor reacts at a collision were 4.2 decades off, too high in 8, which misses, and is no better than guessing one value for all (rev-vdW-DF2 was 4.0 decades off, too high in 8, and misses). About half of those references are our estimates from the dose that saturates a face, whereas the calculation is for its best site. The 12 chances that H₂ or CH₄ reacts at a collision with a metal were 1.6 decades off, too high in 12, which passes (rev-vdW-DF2 was 1.0 decades off, too high in 10, and passes). The 43 full layers' densities were 27% off, which misses. On metals the outcome was right for 42 of 43 molecules that react on heating, and 18 of 27 that leave whole, which misses. Another 5 of its slowest cases hadn't ended. No rate was checked for a precursor of Mo, Ru or Hf, on a native oxide, or for any precursor on a layer. These are calculated steps on ideal slabs, and no forecast of whether or where a film grows, even where the methods agree. A rule that we built on such steps called 22 of 50 published cases of selective deposition rightly (44%), where always saying “no selectivity” gets 25."], "members": [{"member": "BuSH [butanethiol]", "note": "C₄H₉S* + H* → BuSH. In r²SCAN+rVV10 its products lie 1.06 eV above that top, which can matter more to its rate. In r²SCAN+rVV10 that rate is 10^0.8 s⁻¹. The step C₄H₉S* + H* → BuSH uses up a cell's 2 remaining acidic H, so by itself it can take at most 2 of its 4 molecules, and only thins the layer. The layer is crowded, in that its weakest molecule gains 0.4 eV less than a lone one in r²SCAN+rVV10. Any one molecule's loss can relieve that, so a fast loss may only thin the layer.", "r²SCAN+rVV10": 1.27, "rev-vdW-DF2": 1.03, "optB88-vdW": 1.23, "HSE06-D3(BJ)": 1.5, "ωB97M-V": 1.41}, {"member": "EtOH [ethanol]", "note": "C₂H₅O* → C₂H₄ + O* + H*. In r²SCAN+rVV10 that rate is 10^-3.0 s⁻¹.", "r²SCAN+rVV10": 1.67, "rev-vdW-DF2": 1.67, "optB88-vdW": 1.69, "HSE06-D3(BJ)": 1.67, "ωB97M-V": 1.75}, {"member": "Hacac [acetylacetone (enol)]", "note": "C₅H₇O₂* + H* → Hacac. Its top is no saddle, but a structure on the way that stands in for one, so it's rough. In r²SCAN+rVV10 that rate is 10^-14.8 s⁻¹. The step C₅H₇O₂* + H* → Hacac uses up a cell's 2 remaining acidic H, so by itself it can take at most 2 of its 4 molecules, and only thins the layer. The layer is crowded, in that its weakest molecule gains 0.6 eV less than a lone one in r²SCAN+rVV10. Any one molecule's loss can relieve that, so a fast loss may only thin the layer.", "rev-vdW-DF2": 2.48, "optB88-vdW": 2.65, "HSE06-D3(BJ)": 2.74, "ωB97M-V": 3.04}, {"member": "SiMe₂(NMe₂)₂ [bis(dimethylamino)dimethylsilane]", "note": "C₄H₁₂NOSi* + H* → C₄H₁₃NOSi. Its saddle is very loose, or another motion's. In r²SCAN+rVV10 its products lie 1.97 eV above that top, which can matter more to its rate. In r²SCAN+rVV10 that rate is 10^-5.4 s⁻¹.", "r²SCAN+rVV10": 1.91, "rev-vdW-DF2": 1.56, "optB88-vdW": 1.9, "HSE06-D3(BJ)": 2.07, "ωB97M-V": 2.17}, {"member": "SiMe₃(NMe₂) [(dimethylamino)trimethylsilane]", "note": "C₃H₉OSi* + H* → C₃H₁₀OSi. In r²SCAN+rVV10 its products lie 1.40 eV above that top, which can matter more to its rate. In r²SCAN+rVV10 that rate is 10^0.2 s⁻¹. The step C₃H₉OSi* + H* → C₃H₁₀OSi uses up a cell's 2 remaining acidic H, so by itself it can take at most 2 of its 4 molecules, and only thins the layer.", "r²SCAN+rVV10": 1.33, "rev-vdW-DF2": 1.04, "optB88-vdW": 1.33, "HSE06-D3(BJ)": 1.52, "ωB97M-V": 1.52}, {"member": "aniline", "note": "C₆H₆N* + H* → aniline. In r²SCAN+rVV10 its products lie 1.29 eV above that top, which can matter more to its rate. In r²SCAN+rVV10 that rate is 10^2.4 s⁻¹.", "r²SCAN+rVV10": 1.11, "rev-vdW-DF2": 0.9, "optB88-vdW": 1.14, "HSE06-D3(BJ)": 1.29, "ωB97M-V": 1.25}, {"member": "butanal", "note": "C₄H₉O₂* + H* → C₄H₁₀O₂. In r²SCAN+rVV10 its products lie 1.61 eV above that top, which can matter more to its rate. In r²SCAN+rVV10 that rate is 10^-5.7 s⁻¹.", "r²SCAN+rVV10": 1.94, "rev-vdW-DF2": 1.57, "optB88-vdW": 1.85, "HSE06-D3(BJ)": 1.87, "ωB97M-V": 2.11}, {"member": "hexyne [3-hexyne]", "note": "C₆H₁₁O* + H* → C₆H₁₂O. In r²SCAN+rVV10 its products lie 1.07 eV above that top, which can matter more to its rate. In r²SCAN+rVV10 that rate is 10^-2.7 s⁻¹. The step C₆H₁₁O* + H* → C₆H₁₂O uses up a cell's 2 remaining acidic H, so by itself it can take at most 2 of its 4 molecules, and only thins the layer. The C₆H₁₂O that leaves is the enol. The ketone wasn't searched, and may leave sooner.", "r²SCAN+rVV10": 1.63, "rev-vdW-DF2": 1.28, "optB88-vdW": 1.61, "HSE06-D3(BJ)": 1.61, "ωB97M-V": 1.85}]}]}